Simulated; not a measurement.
{"formula": "Ni4Pt", "space_group": "I4/m", "property": "surface energy and work function", "of": {"face": "(1 0 1)", "termination": "Ni, with Ni at 0.64 Å and Pt at 1.23 Å beneath it as cut"}, "method": {"name": "r²SCAN on a slab", "program": "dft", "known_error": "In our r²SCAN tests on four faces of Fe and Ni, work functions were 0.25 to 1.0 eV too low, and Fe's mean surface energy matched measurement; other magnets' are untested."}, "notes": ["The slab was started in the crystal's magnetic order, and no other was tried at the face.", "The surface stress is rough: in our test on one face of a metal, it went from 0.8 to 1.9 N/m with the mesh and the thickness.", "The moments are sizes, for each element's outermost atoms, however deep those lie. Each is within a sphere whose radius is about 0.4 of its atom's shortest bond, so a change in that bond at the face changes the value by that alone.", "The cut breaks 47.2 Ni–Ni (2.47 to 2.59 Å) and 21.0 Ni–Pt (2.56 Å) bonds per nm², for the two new faces together.", "The slab is bare and stoichiometric. A learned potential (PET-OMat) chose its cut and starting positions, from which r²SCAN relaxed it. A reconstruction may have been missed, and no other thickness was tried.", "The values leave out spin–orbit coupling.", "The remaining notes are on the crystal's structure and ground state.", "r²SCAN can give a metal moments that are too large, or that the real one lacks, and can choose the wrong order."], "values": {"surface_energy_J_per_m2": 2.3, "work_function_eV": 4.5, "tensile_surface_stress_averaged_over_directions_N_per_m": 1.0, "outer_atoms_move_out_from_slab_middle_A": {"Ni": -0.2}, "moment_within_spheres_of_topmost_atoms_μB": {"Ni": 1.02, "Pt": 0.34}, "their_moment_within_spheres_in_the_crystal_μB": {"Ni": 0.86, "Pt": 0.39}}, "structure": {"cell": {"a": 5.677, "c": 3.602}, "sites": [["Ni", "8h", 0.1949, 0.404, 0], ["Pt", "2a", 0, 0, 0]], "relaxed_in": "r²SCAN", "starting_structure": "a calculated one from the Alexandria database", "slab": {"atoms": 20, "thickness_A": 12.2, "surface_cell": {"a": 4.4, "b": 4.4, "gamma": 80.4}}}, "ground_state": {"method": "r²SCAN", "program": "dft", "energy_above_hull_meV_per_atom": 5, "magnetic_order": "ferromagnetic"}, "run_times": {"this_property": ["The learned potential PET-OMat, first guess at the structure, which DFT may not use (5 atoms): 5 s on 4 vCPUs (AMD EPYC).", "The learned potential PET-OMat, screening and relaxations of candidate slabs, 3 runs (at most 96 atoms): from 34 s (1 face) to 2.5 min (15 faces) on 16 vCPUs (AMD EPYC), summing to 3.8 min.", "r²SCAN relaxation in a fixed cell, 3 runs (spin-polarised, cell with vacuum, 4 steps): from 25 s (15 atoms, 100 k-points) to 86 s (20 atoms, 81 k-points) on 16 vCPUs (AMD EPYC), summing to 3.3 min.", "r²SCAN single point, 6 runs (spin-polarised): from 38 s (15 atoms, 225 k-points, cell with vacuum) to 2.8 min (25 atoms, 117 k-points, cell with vacuum) on 16 vCPUs (AMD EPYC), summing to 8.8 min.", "Together these used 4.2 vCPU-hours.", "These runs were for 3 cuts of its faces together."]}}